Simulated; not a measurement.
{"formula": "NbFe2Pt3", "space_group": "P4/mmm", "property": "altermagnetism and spin splitting", "method": {"name": "r²SCAN", "program": "dft", "known_error": "Its classing of a given order agreed with a second analysis for all 137 antiferromagnets in our tests, so it is as sure as the calculated order and structure."}, "notes": ["The values leave out spin–orbit coupling.", "The remaining notes are on the crystal's structure and ground state.", "r²SCAN puts the magnetic metals Cr, Fe and Co too low in energy beside many of their compounds, so one that has been made can seem unstable, most of all where that element is among its competing phases.", "r²SCAN can give a metal moments that are too large, or that the real one lacks, and can choose the wrong order."], "values": {"is_altermagnet": false, "largest_spin_moment_within_a_sphere_μB": 3.32}, "structure": {"cell": {"a": 2.774, "c": 11.44}, "sites": [["Nb", "1a", 0, 0, 0], ["Fe", "2g", 0, 0, 0.3406], ["Pt", "1d", 0.5, 0.5, 0.5], ["Pt", "2h", 0.5, 0.5, 0.1778]], "relaxed_in": "r²SCAN", "starting_structure": "a calculated one from the Alexandria database"}, "ground_state": {"method": "r²SCAN", "program": "dft", "energy_above_hull_meV_per_atom": 50, "magnetic_order": "antiferromagnetic"}, "notes_on_the_results": {"notes": ["In the calculated order, spins are parallel out to 2.77 Å, and opposed in all of the Fe–Fe pairs at 3.65 Å and in none at 3.92 Å. The real crystal's pattern can be another.", "It isn't an altermagnet, since an inversion takes one spin's atoms to the other's, which makes the two spins' bands the same at every k-point. None of the orders that were searched is one."]}}